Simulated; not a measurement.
{"formula": "BaFeIrAs2", "space_group": "I-4m2", "property": "relaxed structure and formation energy", "method": {"name": "r²SCAN", "program": "dft", "known_error": "On magnetic metals in our tests, it missed measured formation enthalpies by 0.08 eV per atom and volumes by 2% on average. Its competing phases and elements may have used any of our builds. Put on one zero, their energies agreed within 0.13 meV per atom in nine of ten, but about one magnetic run in fifty ended in another state."}, "notes": ["A learned potential took the relaxation's first steps, and DFT finished it. No distortion of lower symmetry was looked for, except any that an order of spins or orbitals brings, so the crystal may be unstable against one.", "The values with spin–orbit coupling rest on a further run, with no atom moved and the spins started along c. All the others leave it out.", "The hull is built from a list of measured and predicted phases of these elements, in the same method. Most of those were relaxed by a learned potential and then loosely by DFT, which in a few left the potential's cell as it was.", "In our tests the cohesive energies of 22 transition metals missed by 0.4 eV per atom on average, and a compound carries its elements' errors in proportion.", "The states at the Fermi level are averaged over about 0.1 eV.", "Our list of phases has no other structure of this formula, so none was compared.", "r²SCAN puts the magnetic metals Cr, Fe and Co too low in energy beside many of their compounds, so one that has been made can seem unstable, most of all where that element is among its competing phases. In our tests, the formation energies of CoSb, Co₂P, Zr₂Co, HfCo₂, FeGe, FeSi and Cr₃Si lay about 0.1 to 0.2 eV per atom above measured ones, but those of Pt's alloys with Cr or Fe (CrPt₃, FePt, FePt₃ and Fe₃Pt) lay about as far below.", "r²SCAN can give a metal moments that are too large, or that the real one lacks, and can choose the wrong order."], "values": {"formation_energy_eV_per_atom": -0.678, "energy_above_hull_meV_per_atom": 62, "cohesive_energy_eV_per_atom": 4.59, "band_gap_eV": 0.0, "states_at_fermi_level_per_eV_per_atom": 0.65, "unenhanced_sommerfeld_coefficient_mJ_per_K2_per_mol_of_atoms": 1.52, "density_g_per_cm3": 8.34, "volume_Å3_per_atom": 21.33, "magnetic_order": "antiferromagnetic", "kind_of_order_is_decided_in_this_method": true, "net_moment_μB_per_formula_unit": 0.0, "formation_energy_with_spin_orbit_eV_per_atom": -0.675, "band_gap_with_spin_orbit_eV": 0.0, "states_at_fermi_level_with_spin_orbit_per_eV_per_atom": 0.6, "dimensions_of_bonding": 3, "is_polar": false, "nearest_neighbours_Å": {"Fe–As": 2.45, "Ir–As": 2.45, "Ba–As": 3.42}, "neighbours": {"Ba": "8 As at 3.42 Å [BaAs₈ cube]", "Fe": "4 As at 2.45 Å and 4 Ir at 2.86 Å [FeAs₄ tetrahedron]", "Ir": "4 As at 2.45 Å and 4 Fe at 2.86 Å [IrAs₄ tetrahedron]", "As": "2 Fe at 2.45 Å, 2 Ir at 2.45 Å and 4 Ba at 3.42 Å"}, "shortest_distances_of_other_pairs_Å": {"Ba–Fe": 3.83, "Ba–Ir": 3.83}, "lowest_mixture_of_other_formulas": [{"formula": "BaAs", "space_group": "P-62m", "share_of_atoms": 0.4, "formation_energy_eV_per_atom": -1.3, "structure_is_by_analogy": true}, {"formula": "IrAs2", "space_group": "P2_1/c", "share_of_atoms": 0.3, "formation_energy_eV_per_atom": -0.555, "structure_is_from": "the Materials Project"}, {"formula": "Fe3Ir", "space_group": "P4/mmm", "share_of_atoms": 0.2, "formation_energy_eV_per_atom": -0.164, "structure_is_by_analogy": true}, {"formula": "FeIr", "space_group": "Pm-3m", "share_of_atoms": 0.1, "formation_energy_eV_per_atom": -0.2, "structure_is_by_analogy": true}], "energy_above_that_mixture_meV_per_atom": 62}, "structure": {"cell": {"a": 4.046, "c": 13.026}, "sites": [["Ba", "2a", 0, 0, 0], ["Fe", "2c", 0, 0.5, 0.25], ["Ir", "2d", 0, 0.5, 0.75], ["As", "4e", 0, 0, 0.3557]], "relaxed_in": "r²SCAN", "before_relaxation": {"source": "a calculated one, made by putting other elements into a structure from the Materials Project or the Crystallography Open Database and relaxing it with the learned potential PET-OMat", "space_group": "I-4m2", "cell": {"a": 4.062, "c": 12.81}, "sites": [["Ba", "2a", 0, 0, 0], ["Fe", "2c", 0, 0.5, 0.25], ["Ir", "2d", 0, 0.5, 0.75], ["As", "4e", 0, 0, 0.3518]]}}, "notes_on_the_results": {"notes": ["Through its 8 As, Ba shares faces with 4 Ba, edges with 4 Ba, 4 Fe and 4 Ir, and corners with 8 Fe and 8 Ir. Through its 4 As, Fe shares edges with 4 Ba and 4 Ir, and corners with 8 Ba and 4 Fe (Fe–As–Fe 111°). Through its 4 As, Ir shares edges with 4 Ba and 4 Fe, and corners with 8 Ba and 4 Ir (Ir–As–Ir 111°).", "The formation energy is relative to bcc Ba, ferromagnetic bcc Fe, fcc Ir and black As (not its usual form).", "The relaxed crystal is itself among the listed phases, one from our own calculations."]}, "run_times": {"relaxation_and_ground_state": ["r²SCAN single point, 10 runs: from 9 s (5 atoms, 400 k-points, spin-polarised, light settings) to 52 s (10 atoms, 420 k-points, spin-polarised) on 4 vCPUs, summing to 3.9 min.", "r²SCAN single point (10 atoms, 288 k-points, spin-polarised, light settings): 21 s on 16 vCPUs (Intel Xeon Platinum 8488C).", "r²SCAN relaxation, 4 runs: from 22 s (5 atoms, 400 k-points, spin-polarised, 6 steps) to 2.6 min (10 atoms, 200 k-points, spin-polarised, 6 steps) on 4 vCPUs, summing to 4.7 min.", "r²SCAN single point with band energies (10 atoms, 420 k-points, bands at 186 k-points, spin-polarised): 47 s on 16 vCPUs (AMD EPYC).", "r²SCAN single point with density of states (10 atoms, 90 k-points, 720-point k-mesh for the density of states, spin-polarised): 99 s on 4 vCPUs (Intel Xeon 6975P-C).", "r²SCAN+SOC single point with density of states (10 atoms, 90 k-points, 720-point k-mesh for the density of states): 12 min on 4 vCPUs (Intel Xeon 6975P-C).", "Together these used 1.8 vCPU-hours."]}}